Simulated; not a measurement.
{"material": "amorphous Al₂Sn₂O₇ on monolayer WSe₂", "family": "amorphous insulators on monolayer channels", "design": {"channel": "WSe2", "host": "Sn", "guest": "Al", "share": 0.5, "nitrogen": 0}, "what": "one periodic stack of amorphous Al₂Sn₂O₇ and monolayer WSe₂, with two interfaces", "formula": "Al24Sn24W12H8O88Se24", "method": "A stack is periodic, with one perfect trigonal prismatic sheet of 12 formula units between the two faces of a film of the insulator. The film was melted and quenched alone by the learned potential PET-MAD, with every mass set to 25 u, and four hydrogens on each face, which extra anions balance (two H₂O in an oxide). Restraints kept it within 21 Å, the anions apart, and each hydrogen on an anion near its face. That potential, with D3's dispersion, laid the sheet on the film and set the stack's height. Then r²SCAN+rVV10 relaxed its atoms for up to about eight steps at Γ, and r²SCAN at one other k-point lined up the sheet and the film's middle by the potentials at their atoms. The insulator's edges are medians over 6 cells of the glass alone, which PET-MAD quenched and r²SCAN relaxed. They are from PBE0 with 1/ε∞ of exact exchange, in one snapshot of PET-MAD's zero-point and 300 K vibrations. The sheet is cut from the 2H crystal, as r²SCAN+rVV10 relaxes that. Its edges are the free sheet's in HSE06, each moved as spin–orbit coupling moves r²SCAN's. The code is our DFT code, but for the crystal, the spin–orbit shifts and the glass's ε∞, which are VASP's.", "check_against_measurements": {"summary": "This method failed its check, against 20 barriers for holes by photoemission on MoS₂ and WS₂ of one or more layers. A change of insulator was 1.31 eV off (root mean square), where 0.5 was allowed and predicting no change gives 1.28. The values were 1.0 eV off, and the worst, one each of TiO₂ and ZnO, 2.5 eV. Three changes of channel on silica were 0.95 eV off, against 0.57. Six conduction edges by internal photoemission were from 0.4 eV too low to 1.4 eV too high. These figures are from before hydrogen was tethered to the anions in the melt. The channel's gap, which the barrier for electrons subtracts, is unchecked, as are the density, the permittivity and the bonds.", "properties": {}}, "caveats": ["The barriers rest on the dipoles of the film's faces, which the potential and the assumed amount of hydrogen set, and the standard errors leave that out. The potential feels no long-range field, and nothing keeps a film unpolarised. So a stack's barriers are for the film's middle, between faces whose own can differ by 2 eV. An insulator that is grown on a sheet may meet it quite differently, and its screening of the sheet's gap isn't included.", "A stack has a gap if r²SCAN gives it over 0.3 eV at its one k-point. The others are averaged in, and the mean is unsound if they are the majority.", "By our own rule, a cell is partly crystallised if its cations' strongest Bragg peak is over half a perfect crystal's. Glassy ones have 0.15 to 0.4 of it, and some lie between.", "The hybrid's gaps of these glasses can miss those of real films by about 2 eV either way. Silica's is 9.9 eV against a measured 8.9 (Afanas'ev and Stesmans, 2000).", "The quick quench leaves defects in some films, such as molecules of water, or silicon with under four anions."], "this_stack": {"electron_barrier_ev": -0.956, "hole_barrier_ev": 3.531, "r2scan_gap_at_one_k_point_ev": 0.794}, "mean_of_all_stacks": {"electron_barrier_ev": -1.092, "hole_barrier_ev": 3.667, "percent_with_a_gap": 81.25}, "partly_crystallised": false, "strongest_bragg_peak_of_the_cations": 0.218, "closest_pair_across_without_hydrogen": {"atoms": "Se–O", "angstrom": 2.93}, "hydrogens_on_no_anion": 0, "quench_ps": 14.1, "structure_from_learned_potential": {"lattice_angstrom": [[11.424, 0.0, 0.0], [-5.712, 9.894, 0.0], [0.0, 0.0, 26.625]], "sites_fractional": [["W", 0.1624, 0.6631, 0.0563], ["Se", 0.8293, 0.3288, 0.9944], ["Se", 0.8291, 0.3305, 0.1187], ["W", 0.3298, 0.9961, 0.0564], ["Se", 0.9959, 0.6622, 0.9932], ["Se", 0.9935, 0.6631, 0.117], ["W", 0.1634, 0.1629, 0.0569], ["Se", 0.8281, 0.8299, 0.9934], ["Se", 0.8297, 0.8295, 0.1184], ["W", 0.3303, 0.4956, 0.057], ["Se", 0.9971, 0.1631, 0.9944], ["Se", 0.9958, 0.1628, 0.1191], ["W", 0.4963, 0.8295, 0.0566], ["Se", 0.1644, 0.4962, 0.9948], ["Se", 0.1624, 0.4967, 0.1189], ["W", 0.4956, 0.3287, 0.0571], ["Se", 0.1639, 0.9975, 0.9937], ["Se", 0.1621, 0.9947, 0.1184], ["W", 0.6617, 0.6625, 0.0564], ["Se", 0.3299, 0.3288, 0.995], ["Se", 0.3292, 0.3292, 0.1199], ["W", 0.8292, 0.9964, 0.0564], ["Se", 0.495, 0.662, 0.994], ["Se", 0.4962, 0.6631, 0.1193], ["W", 0.662, 0.1621, 0.0566], ["Se", 0.3297, 0.8292, 0.9939], ["Se", 0.3287, 0.829, 0.1189], ["W", 0.8275, 0.4959, 0.0558], ["Se", 0.4961, 0.1628, 0.9941], ["Se", 0.4958, 0.1619, 0.1194], ["W", 0.9955, 0.8298, 0.0552], ["Se", 0.6605, 0.4954, 0.9938], ["Se", 0.6625, 0.4964, 0.119], ["W", 0.9961, 0.3292, 0.0568], ["Se", 0.6628, 0.9959, 0.9939], ["Se", 0.663, 0.9964, 0.1191], ["Al", 0.5502, 0.1931, 0.7151], ["Sn", 0.5627, 0.6415, 0.6261], ["Al", 0.5116, 0.9803, 0.3128], ["O", 0.097, 0.4492, 0.5319], ["Al", 0.7198, 0.4298, 0.4416], ["Sn", 0.9658, 0.9264, 0.2969], ["Sn", 0.5256, 0.3574, 0.5536], ["O", 0.6888, 0.9559, 0.4757], ["O", 0.214, 0.5012, 0.7399], ["O", 0.4609, 0.1428, 0.5199], ["O", 0.4841, 0.5355, 0.7952], ["O", 0.1567, 0.5401, 0.4373], ["Sn", 0.2857, 0.4666, 0.5376], ["Al", 0.8127, 0.7008, 0.7244], ["Sn", 0.2574, 0.6552, 0.7816], ["O", 0.0187, 0.8682, 0.2323], ["O", 0.315, 0.8377, 0.6885], ["O", 0.8147, 0.2018, 0.8105], ["O", 0.5028, 0.5464, 0.6967], ["Sn", 0.6349, 0.5154, 0.2807], ["O", 0.5501, 0.3237, 0.3003], ["Al", 0.7932, 0.2277, 0.3659], ["O", 0.3789, 0.5446, 0.5999], ["O", 0.9611, 0.3514, 0.3867], ["O", 0.9171, 0.0604, 0.8738], ["O", 0.142, 0.7703, 0.4906], ["O", 0.2056, 0.001, 0.7171], ["O", 0.4178, 0.859, 0.5874], ["O", 0.821, 0.2736, 0.5149], ["O", 0.1019, 0.3074, 0.8145], ["O", 0.4477, 0.4478, 0.5088], ["Al", 0.8133, 0.7086, 0.3743], ["Al", 0.7894, 0.1016, 0.5191], ["O", 0.1365, 0.0677, 0.6408], ["O", 0.4671, 0.0369, 0.7508], ["Al", 0.1465, 0.3262, 0.7477], ["O", 0.1879, 0.2876, 0.6801], ["O", 0.0495, 0.0763, 0.4309], ["O", 0.5613, 0.8496, 0.3276], ["Sn", 0.0787, 0.1576, 0.5027], ["Sn", 0.2895, 0.9763, 0.4995], ["O", 0.9307, 0.1818, 0.4705], ["O", 0.6395, 0.7692, 0.5571], ["O", 0.4078, 0.9115, 0.2601], ["O", 0.8052, 0.0826, 0.3815], ["Sn", 0.4562, 0.3919, 0.7474], ["Al", 0.2515, 0.1731, 0.6959], ["O", 0.0168, 0.3407, 0.894], ["O", 0.873, 0.0102, 0.6451], ["O", 0.1656, 0.0485, 0.5229], ["O", 0.6003, 0.3473, 0.7618], ["O", 0.09, 0.6368, 0.2142], ["Al", 0.0327, 0.4676, 0.5916], ["Sn", 0.1249, 0.5446, 0.3624], ["O", 0.7687, 0.6018, 0.4277], ["O", 0.2629, 0.2555, 0.7587], ["O", 0.3973, 0.8843, 0.4794], ["O", 0.262, 0.025, 0.4256], ["O", 0.7884, 0.5482, 0.2382], ["O", 0.3226, 0.2658, 0.3791], ["Al", 0.7643, 0.4388, 0.7372], ["O", 0.2338, 0.5941, 0.8505], ["O", 0.6381, 0.2809, 0.5916], ["O", 0.8103, 0.5599, 0.6881], ["Sn", 0.9414, 0.7067, 0.4727], ["O", 0.6839, 0.1104, 0.315], ["O", 0.1334, 0.0156, 0.3383], ["O", 0.5887, 0.811, 0.664], ["O", 0.7169, 0.0091, 0.7243], ["O", 0.4168, 0.038, 0.3489], ["O", 0.6847, 0.4161, 0.5076], ["O", 0.2054, 0.7925, 0.7826], ["O", 0.6397, 0.525, 0.5962], ["O", 0.7649, 0.7401, 0.6487], ["O", 0.2148, 0.3423, 0.4688], ["O", 0.1639, 0.809, 0.2992], ["Sn", 0.5077, 0.0789, 0.5881], ["Sn", 0.2332, 0.7933, 0.6198], ["O", 0.2817, 0.9757, 0.5851], ["O", 0.4342, 0.5861, 0.4033], ["O", 0.9005, 0.5074, 0.581], ["O", 0.0462, 0.7778, 0.6388], ["Al", 0.2632, 0.712, 0.4613], ["O", 0.43, 0.2427, 0.695], ["Sn", 0.0055, 0.1978, 0.6501], ["Sn", 0.9863, 0.3845, 0.4656], ["Al", 0.5305, 0.661, 0.7491], ["O", 0.9339, 0.8701, 0.7156], ["Sn", 0.4689, 0.6362, 0.3309], ["O", 0.8525, 0.9997, 0.2782], ["O", 0.2515, 0.7499, 0.3927], ["Al", 0.2252, 0.1227, 0.5846], ["O", 0.6431, 0.0342, 0.557], ["Al", 0.2908, 0.9251, 0.7419], ["O", 0.9034, 0.5059, 0.4606], ["O", 0.7044, 0.761, 0.7436], ["Al", 0.0653, 0.9166, 0.6754], ["O", 0.8159, 0.8709, 0.3664], ["Sn", 0.4997, 0.2383, 0.3661], ["O", 0.8289, 0.5951, 0.7752], ["O", 0.6443, 0.6083, 0.3456], ["Sn", 0.8427, 0.9776, 0.4313], ["Sn", 0.5204, 0.8398, 0.5269], ["Al", 0.9418, 0.2068, 0.8448], ["Sn", 0.4, 0.4181, 0.4341], ["Sn", 0.1959, 0.879, 0.3707], ["O", 0.5417, 0.0807, 0.6614], ["O", 0.5402, 0.3615, 0.4256], ["Sn", 0.5211, 0.9175, 0.7033], ["O", 0.3003, 0.4075, 0.8975], ["Al", 0.1848, 0.1103, 0.3945], ["O", 0.9728, 0.2322, 0.724], ["O", 0.1636, 0.6036, 0.6188], ["Al", 0.7406, 0.976, 0.3277], ["Sn", 0.9776, 0.6508, 0.2674], ["Sn", 0.8458, 0.6338, 0.615], ["O", 0.2723, 0.5679, 0.3182], ["O", 0.384, 0.2474, 0.5992], ["O", 0.3603, 0.657, 0.5024], ["O", 0.7433, 0.2795, 0.7192], ["O", 0.6945, 0.29, 0.3945], ["O", 0.4542, 0.7626, 0.7571], ["O", 0.976, 0.5335, 0.3219], ["O", 0.8956, 0.0261, 0.5403], ["O", 0.0034, 0.7846, 0.401], ["Al", 0.8117, 0.8439, 0.5371], ["Al", 0.8089, 0.1788, 0.7468], ["Al", 0.7706, 0.3658, 0.55], ["O", 0.5014, 0.5723, 0.2642], ["O", 0.8919, 0.7318, 0.3131], ["O", 0.8866, 0.737, 0.5475], ["Al", 0.7709, 0.8928, 0.691], ["O", 0.9467, 0.3072, 0.6155], ["O", 0.1658, 0.2543, 0.5666], ["O", 0.8514, 0.8352, 0.4722], ["Al", 0.1837, 0.4284, 0.863], ["H", 0.4185, 0.8453, 0.2416], ["H", 0.9612, 0.8637, 0.2048], ["H", 0.156, 0.7266, 0.2034], ["H", 0.2506, 0.8431, 0.2801], ["H", 0.9715, 0.3745, 0.9145], ["H", 0.9934, 0.0469, 0.8743], ["H", 0.8016, 0.5954, 0.8093], ["H", 0.3841, 0.4407, 0.8795]]}, "structure_after_r2scan": {"lattice_angstrom": [[11.424, 0.0, 0.0], [-5.712, 9.894, 0.0], [0.0, 0.0, 26.625]], "sites_fractional": [["W", 0.2229, 0.7294, 0.062], ["Se", 0.8891, 0.3967, 0.0006], ["Se", 0.8896, 0.3971, 0.1251], ["W", 0.39, 0.064, 0.0626], ["Se", 0.0566, 0.7303, 0.9991], ["Se", 0.0572, 0.7325, 0.1239], ["W", 0.224, 0.2309, 0.0627], ["Se", 0.8891, 0.8974, 0.9996], ["Se", 0.8897, 0.8971, 0.1241], ["W", 0.3902, 0.5635, 0.0625], ["Se", 0.0574, 0.2302, 0.9999], ["Se", 0.0569, 0.2307, 0.1254], ["W", 0.5576, 0.8971, 0.0622], ["Se", 0.2236, 0.5627, 0.9993], ["Se", 0.2236, 0.5639, 0.1251], ["W", 0.5576, 0.3971, 0.0635], ["Se", 0.2246, 0.0654, 0.9993], ["Se", 0.2232, 0.0637, 0.1251], ["W", 0.7221, 0.7295, 0.0623], ["Se", 0.3926, 0.3973, 0.0007], ["Se", 0.3902, 0.3974, 0.1259], ["W", 0.8899, 0.0648, 0.0624], ["Se", 0.5561, 0.7298, 0.9994], ["Se", 0.5564, 0.7302, 0.1252], ["W", 0.7225, 0.229, 0.0628], ["Se", 0.3902, 0.8972, 0.9997], ["Se", 0.39, 0.8962, 0.1246], ["W", 0.89, 0.5646, 0.0626], ["Se", 0.5567, 0.2307, 0.0002], ["Se", 0.5566, 0.2293, 0.1258], ["W", 0.0576, 0.8983, 0.0616], ["Se", 0.7225, 0.5629, 0.9998], ["Se", 0.7241, 0.565, 0.1255], ["W", 0.0572, 0.3971, 0.0626], ["Se", 0.7235, 0.0639, 0.9993], ["Se", 0.7231, 0.0632, 0.1255], ["Al", 0.5362, 0.1778, 0.7121], ["Sn", 0.5494, 0.6272, 0.6216], ["Al", 0.4962, 0.9626, 0.31], ["O", 0.0793, 0.43, 0.5301], ["Al", 0.7036, 0.4123, 0.4393], ["Sn", 0.9575, 0.9128, 0.2906], ["Sn", 0.5108, 0.3427, 0.5513], ["O", 0.6694, 0.9408, 0.4734], ["O", 0.2032, 0.4872, 0.7365], ["O", 0.4456, 0.1247, 0.5166], ["O", 0.4735, 0.5225, 0.7897], ["O", 0.1395, 0.5202, 0.4362], ["Sn", 0.2689, 0.45, 0.5352], ["Al", 0.8109, 0.688, 0.7314], ["Sn", 0.2551, 0.6388, 0.7807], ["O", 0.0145, 0.8501, 0.2302], ["O", 0.3048, 0.8236, 0.6855], ["O", 0.7984, 0.1964, 0.8053], ["O", 0.4922, 0.532, 0.6915], ["Sn", 0.6061, 0.4847, 0.2785], ["O", 0.5241, 0.2955, 0.3006], ["Al", 0.7749, 0.2053, 0.3651], ["O", 0.3629, 0.524, 0.5976], ["O", 0.9434, 0.3307, 0.385], ["O", 0.8919, 0.07, 0.8783], ["O", 0.125, 0.7527, 0.4885], ["O", 0.1903, 0.9806, 0.7174], ["O", 0.4031, 0.8402, 0.5845], ["O", 0.8023, 0.2559, 0.5126], ["O", 0.086, 0.2999, 0.8135], ["O", 0.4332, 0.4334, 0.5065], ["Al", 0.7936, 0.6902, 0.3706], ["Al", 0.7724, 0.0844, 0.5176], ["O", 0.1262, 0.0488, 0.6402], ["O", 0.4559, 0.0217, 0.7481], ["Al", 0.1326, 0.3123, 0.7475], ["O", 0.1775, 0.2709, 0.6787], ["O", 0.0297, 0.0547, 0.4304], ["O", 0.5417, 0.829, 0.3244], ["Sn", 0.0601, 0.1378, 0.5021], ["Sn", 0.2729, 0.9583, 0.4974], ["O", 0.9156, 0.1653, 0.4701], ["O", 0.6174, 0.7475, 0.552], ["O", 0.3921, 0.9094, 0.2577], ["O", 0.7888, 0.0623, 0.3814], ["Sn", 0.4408, 0.377, 0.743], ["Al", 0.2348, 0.1532, 0.6962], ["O", 0.9974, 0.3587, 0.8864], ["O", 0.8657, 0.0015, 0.6427], ["O", 0.1508, 0.0323, 0.5215], ["O", 0.5865, 0.3343, 0.7577], ["O", 0.0531, 0.5812, 0.2172], ["Al", 0.0165, 0.4511, 0.5896], ["Sn", 0.1062, 0.5264, 0.3617], ["O", 0.7526, 0.5838, 0.424], ["O", 0.2491, 0.2406, 0.7581], ["O", 0.38, 0.8662, 0.4768], ["O", 0.2442, 0.0064, 0.4238], ["O", 0.7663, 0.5184, 0.241], ["O", 0.3033, 0.2457, 0.3789], ["Al", 0.7512, 0.4227, 0.7348], ["O", 0.2491, 0.5851, 0.8492], ["O", 0.6214, 0.2637, 0.5889], ["O", 0.7942, 0.5536, 0.6885], ["Sn", 0.9233, 0.6893, 0.4702], ["O", 0.6682, 0.09, 0.3146], ["O", 0.1177, 0.998, 0.3362], ["O", 0.5775, 0.7953, 0.6609], ["O", 0.7073, 0.9946, 0.7208], ["O", 0.4002, 0.0142, 0.3493], ["O", 0.6698, 0.4012, 0.5055], ["O", 0.1952, 0.7705, 0.7798], ["O", 0.6249, 0.5066, 0.595], ["O", 0.7594, 0.7437, 0.6324], ["O", 0.1986, 0.3216, 0.4683], ["O", 0.1496, 0.7866, 0.2972], ["Sn", 0.4919, 0.0624, 0.5854], ["Sn", 0.2213, 0.7756, 0.6175], ["O", 0.2677, 0.958, 0.5826], ["O", 0.4165, 0.5663, 0.4006], ["O", 0.8837, 0.4896, 0.5801], ["O", 0.0351, 0.7583, 0.6368], ["Al", 0.2444, 0.6934, 0.4597], ["O", 0.4127, 0.2232, 0.6925], ["Sn", 0.9979, 0.1881, 0.6477], ["Sn", 0.9682, 0.3658, 0.4638], ["Al", 0.5208, 0.647, 0.7437], ["O", 0.9202, 0.8499, 0.7108], ["Sn", 0.4488, 0.6161, 0.3281], ["O", 0.8387, 0.9824, 0.279], ["O", 0.2322, 0.7302, 0.3917], ["Al", 0.2101, 0.1049, 0.5834], ["O", 0.6267, 0.0168, 0.5553], ["Al", 0.2797, 0.9065, 0.7404], ["O", 0.887, 0.4884, 0.4587], ["O", 0.695, 0.7434, 0.7386], ["Al", 0.0564, 0.8971, 0.6733], ["O", 0.7848, 0.845, 0.3675], ["Sn", 0.4794, 0.2134, 0.3668], ["O", 0.8257, 0.5742, 0.7767], ["O", 0.6257, 0.587, 0.3417], ["Sn", 0.8224, 0.954, 0.4313], ["Sn", 0.504, 0.8237, 0.5234], ["Al", 0.9227, 0.2106, 0.844], ["Sn", 0.3831, 0.3997, 0.4323], ["Sn", 0.1787, 0.8596, 0.3682], ["O", 0.5289, 0.0651, 0.6583], ["O", 0.5237, 0.344, 0.4238], ["Sn", 0.5121, 0.9042, 0.7], ["O", 0.2529, 0.3678, 0.9051], ["Al", 0.1643, 0.0899, 0.3932], ["O", 0.962, 0.2208, 0.7213], ["O", 0.1512, 0.5861, 0.6153], ["Al", 0.7234, 0.9522, 0.3284], ["Sn", 0.9568, 0.6288, 0.2668], ["Sn", 0.8315, 0.6188, 0.6139], ["O", 0.2503, 0.5448, 0.3172], ["O", 0.3691, 0.2306, 0.596], ["O", 0.342, 0.639, 0.5001], ["O", 0.7291, 0.2654, 0.7142], ["O", 0.6766, 0.2688, 0.394], ["O", 0.4472, 0.7496, 0.753], ["O", 0.9557, 0.5276, 0.3274], ["O", 0.8761, 0.0056, 0.5385], ["O", 0.9876, 0.7697, 0.3994], ["Al", 0.7956, 0.8222, 0.54], ["Al", 0.7969, 0.1658, 0.7426], ["Al", 0.7547, 0.3497, 0.5481], ["O", 0.471, 0.5398, 0.2628], ["O", 0.878, 0.7218, 0.3104], ["O", 0.874, 0.716, 0.5452], ["Al", 0.762, 0.8761, 0.6855], ["O", 0.9305, 0.2916, 0.6139], ["O", 0.1452, 0.2337, 0.5666], ["O", 0.8327, 0.8154, 0.4735], ["Al", 0.169, 0.4159, 0.8639], ["H", 0.4161, 0.9029, 0.2235], ["H", 0.9767, 0.8593, 0.1985], ["H", 0.1501, 0.6313, 0.2225], ["H", 0.2331, 0.8324, 0.2759], ["H", 0.9665, 0.3684, 0.9189], ["H", 0.9688, 0.0697, 0.8926], ["H", 0.8099, 0.5699, 0.8123], ["H", 0.3475, 0.4069, 0.8978]]}, "definitions": "The barrier for holes is the channel's valence edge less the insulator's, and that for electrons is the insulator's conduction edge less the channel's. By our own rule, the glass's valence edge passes over one filled level for every 20 anions, which in oxides usually puts it 0.2 to 0.7 eV under the highest, and with nitrogen can put it further. Its conduction edge passes over up to as many empty levels that are spread over fewer than ten atoms.", "run_times": ["r²SCAN and HSE06 on the channel in our DFT code, 2 runs (3 to 12 atoms): 24 to 45 s each on 16 vCPUs (AMD EPYC, Intel Xeon).", "melt, quench and vibrations of the glass with PET-MAD, 6 runs (121 atoms): 2,527 to 3,013 s each on 4 vCPUs (AMD EPYC).", "r²SCAN relaxation of the glass in our DFT code, 6 runs (121 atoms): 102 to 208 s each on 16 vCPUs (AMD EPYC, Intel Xeon).", "levels of the glass in our DFT code, once with HSE06 and twice with dielectric-dependent PBE0, 6 runs (121 atoms): 276 to 430 s each on 16 vCPUs (AMD EPYC, Intel Xeon).", "melt and quench of the film with PET-MAD, 16 runs (144 atoms): 839 to 2,381 s each on 4 vCPUs (AMD EPYC, Intel Xeon).", "relaxation of the sheet on the film with PET-MAD and D3, 16 runs (180 atoms): 289 to 838 s each on 4 vCPUs (AMD EPYC, Intel Xeon).", "r²SCAN+rVV10 relaxation of the stack in our DFT code, 16 runs (180 atoms): 81 to 252 s each on 16 vCPUs (AMD EPYC, Intel Xeon)."]}